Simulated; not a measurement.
{"formula": "MnSO3", "space_group": "P2_1/c", "property": "altermagnetism and spin splitting", "method": {"name": "r²SCAN+U (U = 1.7 eV on Mn)", "program": "dft", "known_error": "Its classing of a given order agreed with a second analysis for all 137 antiferromagnets in our tests, so it is as sure as the calculated order and structure."}, "notes": ["The remaining notes are on the crystal's structure and ground state.", "In our tests on oxides of divalent Mn or Ni, the gap in r²SCAN with a U was mostly too narrow, by up to 1.8 eV.", "r²SCAN+U can choose the wrong magnetic order, or give one to a crystal that really has none."], "values": {"is_altermagnet": false, "largest_spin_moment_within_a_sphere_μB": 4.26, "best_other_order_less_best_altermagnet_meV_per_magnetic_atom": -2.2}, "structure": {"cell": {"a": 5.439, "b": 12.251, "c": 8.271, "beta": 100.74}, "sites": [["Mn", "4e", 0.1136, 0.2452, 0.1551], ["Mn", "4e", 0.3308, 0.5784, 0.1167], ["S", "4e", 0.0833, 0.5206, 0.7435], ["S", "4e", 0.4821, 0.6752, 0.5121], ["O", "4e", 0.0276, 0.5955, 0.2602], ["O", "4e", 0.0948, 0.079, 0.6578], ["O", "4e", 0.2683, 0.7396, -0.002], ["O", "4e", 0.2777, 0.2413, 0.9213], ["O", "4e", 0.3308, 0.5166, 0.8686], ["O", "4e", 0.4732, 0.1588, 0.1653]], "relaxed_in": "r²SCAN+U (U = 1.7 eV on Mn)", "starting_structure": "a measured one from the Crystallography Open Database"}, "ground_state": {"method": "r²SCAN+U", "program": "dft", "energy_above_hull_meV_per_atom": 93, "magnetic_order": "antiferromagnetic"}, "notes_on_the_results": {"notes": ["In the calculated order, spins are parallel out to 3.84 Å, and opposed in all of the Mn1–Mn2 pairs at 3.91 Å and in all of the Mn1–Mn1 pairs at 4.14 Å. An element's sites are numbered as they come in the structure. The real crystal's pattern can be another.", "It isn't an altermagnet, since a translation takes one spin's atoms to the other's, which makes the two spins' bands the same at every k-point. Of the orders that were searched, the best altermagnet lies 2.2 meV per Mn higher. That compares the best order of each sort on the structure and k-points of the search's rougher runs, and so leaves out what each gains by relaxing."]}}